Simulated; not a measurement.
{"formula": "VMnAs2", "space_group": "P-3m1", "property": "electric field gradients and quadrupole couplings", "method": {"name": "r²SCAN", "program": "dft", "known_error": "In our tests on 74 crystals, none a known magnet or with a U, 83 quadrupole couplings lay typically 10% from the measured ones, but small ones can be far off, and in four salts with nearly degenerate d orbitals Fe's Mössbauer splittings were mostly 1.6 to 3 times too large."}, "notes": ["The gradients are for atoms at rest. Vzz is the tensor's principal value of largest size. A coupling is the size of eQVzz/h, for the isotope's tabulated quadrupole moment Q (Stone, IAEA, INDC(NDS)-0833, 2021).", "The remaining notes are on the crystal's structure and ground state.", "r²SCAN can give a metal moments that are too large, or that the real one lacks, and can choose the wrong order."], "caution": "Some of these results are doubtful; see the notes after them.", "values": {"sites": {"V": {"Vzz_1e21_V_per_m2": -2.76, "asymmetry": 0.0, "isotope": "51V", "quadrupole_coupling_size_MHz": 3.46, "highest_NQR_line_MHz": 0.742}, "Mn": {"Vzz_1e21_V_per_m2": -3.37, "asymmetry": 0.0, "isotope": "55Mn", "quadrupole_coupling_size_MHz": 26.9, "highest_NQR_line_MHz": 8.06}, "As": {"Vzz_1e21_V_per_m2": 1.22, "asymmetry": 0.42, "isotope": "75As", "quadrupole_coupling_size_MHz": 9.14, "highest_NQR_line_MHz": 4.7}}}, "structure": {"cell": {"a": 3.627, "c": 5.856}, "sites": [["V", "1a", 0, 0, 0], ["Mn", "1b", 0, 0, 0.5], ["As", "2d", "1/3", "2/3", 0.2517]], "relaxed_in": "r²SCAN", "starting_structure": "a calculated one from the Alexandria database"}, "ground_state": {"method": "r²SCAN", "program": "dft", "energy_above_hull_meV_per_atom": 22, "magnetic_order": "ferrimagnetic"}, "notes_on_the_results": {"notes": ["By Löwdin's projections, As's p orbital along the axis of Vzz holds 1.33 electrons, and the two across it 1.32 each on average. These counts move charge from anions to cations, so they compare only between sites with like neighbours, and to about 0.03 electron. In our tests an imbalance of under 0.2 electron followed the gradient poorly.", "At V and Mn, a coarser mesh of k-points may change the gradient by up to a quarter, or by 0.04 × 10²¹ V/m² where it is small.", "The gradients are those of the magnetic state, whose order, uneven filling of the orbitals or slight distortion can give a site a gradient or an asymmetry that the structure's symmetry forbids. Where it makes a site's atoms differ, the largest is given. Vzz runs from +0.60 to +1.22 at As, from −2.76 to −1.70 at V and from −3.37 to −3.20 at Mn. An NQR line leaves out the hyperfine field of that order, which would split it.", "The remaining notes are on the crystal's structure and ground state.", "Another structure of this formula, one built by analogy with a form of TcMnAs₂, in space group Pnnm, lies 13 meV per atom below the crystal.", "In its magnetic order, a distortion shifts atoms by up to 0.01 Å, which is averaged out in the structure that is given."]}, "run_times": {"this_property": ["r²SCAN single point with electric field gradients, 2 runs (16 atoms, spin-polarised): 64 s (432 k-points) and 69 s (825 k-points) on 16 vCPUs.", "r²SCAN single point (16 atoms, 900 k-points, spin-polarised): 89 s on 16 vCPUs (AMD EPYC).", "Together these used 59 vCPU-minutes."]}}